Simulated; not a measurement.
{"molecule": "InMe2(NH2)", "what": "The cross section and rate for the ionisation of amidodimethylindium by electrons, with its polarisability, in the gas", "formula": "C2H8InN", "ligands": {"Me": "methyl", "NH2": "amido"}, "about": "Each species is calculated as one molecule in vacuum, in its lowest form found. Molecules are chosen to fill series, and some have never been made.", "series": ["The ions of MMe2(NH2), in the gas", "The ions of In(NH2)X2, in the gas", "The ions of InMe2X, in the gas", "The ions of InMeₙ(NH2), in the gas", "The ions of InMe₃₋ₙ(NH2)ₙ, in the gas"], "method": {"structure": "The lowest form found of the neutral, a singlet, from starts that the learned potential OrbMol-v2 proposed. It was relaxed in ωB97X-D3(BJ), in PySCF.", "cross_section": "The binary-encounter-Bethe (BEB) model of Kim and Rudd (Phys. Rev. A 50, 3954), a formula with no fitted constant, on the binding and kinetic energies of Hartree–Fock orbitals from PySCF 2.15.1. Those are in def2-TZVP. The level with the largest share (100%) of the orbital that ωB97X-D3(BJ)'s ion lacks is moved to ωB97M-V's vertical ionisation energy, as is any that lies above that, and the others keep Hartree–Fock's energies, which are often too deep. The rates depend strongly on those levels, so they're rougher than the peak. It's the total over all the ions that a collision gives, but leaves out excitation followed by autoionisation. Orbitals of like energies are listed together. Atoms beyond Ne have that basis uncontracted, and SBKJC core potentials, after Huo and Kim (Chem. Phys. Lett. 319, 576). Ionisation from those cores is left out.", "on_G₀W₀'s_levels": "The same sum, on ωB97X-D3(BJ)'s orbitals in that basis, with their binding energies from PySCF's G₀W₀ (density-fitted, by analytic continuation), and with no level moved. Each estimates a band of the photoelectron spectrum, without spin–orbit coupling, though beyond about 20 eV a real band often breaks up into satellites. Levels that DFT puts deeper than 40 eV only keep DFT's energies, and are marked so. A level's make-up is Löwdin's, in the free atoms' orbitals.", "dipole_and_polarisability": "ωB97M-V without its VV10 term, in PySCF, with all electrons in x2c-TZVPPall and diffuse functions. The polarisability is the electronic part alone, from the dipole in small static fields."}, "checks_against_measurements": ["On 13 measured peak cross sections of main-group molecules (etchants, CO2 and halides of Si, Ga, Ge and Sn), BEB on Hartree–Fock's levels is off by a mean of 1.54 Å² (20.6%), and it misses the limits that were set beforehand (20% in values, 50% in their differences, and 85% of those with the right sign). Its mean signed error is -9.8%, and its largest is 3.71 Å². Its differences between related molecules are 38% off, and 10 of the 11 that are clearly not zero have the right sign. On those 13, BEB on G₀W₀'s levels is off by 22.7%, and misses the limits too. On 7 more (alcohols, oxides of nitrogen and C2H2), which are too few to judge, the two are off by 12.5% and 20.6%, or 16.1% and 19.5% with a rough value for SiMe4.", "The rates, and the cross sections away from the peak, aren't checked.", "On 240 measured photoelectron bands up to 20 eV, of 50 small closed-shell molecules with no metal (matched in order), G₀W₀ is off by a mean of 0.24 eV (1.6%) and at most 1.0 eV, which passes the limit of 3% that was set beforehand. On 58 measured first bands of closed shells, many with heavy atoms, G₀W₀ is off by a mean of 0.15 eV (1.3%) and at most 0.5 eV, which passes the limit of 3% that was set beforehand. Radicals' aren't checked.", "On 16 measured polarisabilities (of hydrides, halides, three metallocenes and OsO4), ωB97M-V is off by a mean of 0.31 Å³ (3.6%), which passes the limit of 6% that was set beforehand, as do its trends. It had no case like this one, so this counts as unchecked."], "vertical_ionisation_energy_eV": {"ωB97M-V": 8.8, "PBE0-D3(BJ)": 8.65, "r²SCAN-D4": 8.63, "B2GP-PLYP-D3(BJ)": 8.74, "CCSD(T)": 8.83}, "Hartree–Fock_orbitals_[binding_eV,kinetic_eV,electrons]": [[9.9, 31.3, 2], [9.9, 38.9, 2, "moved to the ionisation energy"], [11.2, 36.6, 2], [14.6, 25.9, 6], [14.6, 29.3, 2], [14.9, 28.7, 2], [16.5, 35.4, 2], [24.5, 43.1, 4], [27.0, 109.6, 4], [27.3, 118.2, 6], [29.6, 59.6, 2], [96.6, 89.6, 6], [143.8, 59.7, 2], [304.8, 435.9, 4], [421.8, 601.9, 2]], "BEB_cross_section_Å²": {"10 eV": 0.199, "12 eV": 0.87, "15 eV": 2.04, "20 eV": 4.9, "30 eV": 8.72, "50 eV": 12.1, "70 eV": 12.9, "100 eV": 12.6, "200 eV": 10.2, "500 eV": 6.13, "1000 eV": 3.77}, "its_peak": {"eV": 76, "Å²": 12.9}, "BEB_rate_coefficient_for_Maxwellian_electrons_m³_per_s": {"kT = 2 eV": {"value": 4.3e-16, "with_the_methods'_highest_and_lowest_ionisation_energies": [4.2e-16, 4.6e-16]}, "kT = 3 eV": {"value": 3.1e-15, "with_the_methods'_highest_and_lowest_ionisation_energies": [3e-15, 3.2e-15]}, "kT = 5 eV": {"value": 1.8e-14, "with_the_methods'_highest_and_lowest_ionisation_energies": [1.8e-14, 1.9e-14]}, "kT = 10 eV": {"value": 9e-14, "with_the_methods'_highest_and_lowest_ionisation_energies": [9e-14, 9.1e-14]}}, "on_G₀W₀'s_levels": {"G₀W₀_levels_[binding_eV,kinetic_eV,electrons,make-up]": [[8.9, 39.8, 2, "92% N 2p"], [9.5, 32.6, 2, "78% C 2p"], [10.6, 40.1, 2, "39% C 2p, 33% N 2p"], [13.8, 26.5, 8, "58% C 2p, 37% H 1s"], [13.9, 30.9, 2, "37% N 2p, 24% C 2p"], [15.5, 36.4, 2, "63% N 2p, 33% H 1s"], [21.6, 49.0, 4, "41% C 2s, 34% H 1s"], [23.6, 106.0, 4, "82% In 4d"], [23.8, 120.7, 4, "99% In 4d"], [24.1, 103.8, 2, "83% In 4d"], [25.6, 58.5, 2, "55% N 2s, 24% H 1s"], [84.4, 89.8, 6, "100% In 4p", "DFT's"], [127.5, 60.5, 2, "99% In 4s", "DFT's"], [278.9, 435.5, 4, "99% C 1s", "DFT's"], [390.7, 601.4, 2, "100% N 1s", "DFT's"]], "BEB_cross_section_Å²": {"10 eV": 0.23, "12 eV": 0.983, "15 eV": 2.46, "20 eV": 5.56, "30 eV": 9.85, "50 eV": 13.4, "70 eV": 14.2, "100 eV": 13.8, "200 eV": 11.1, "500 eV": 6.68, "1000 eV": 4.1}, "its_peak": {"eV": 74, "Å²": 14.2}, "BEB_rate_coefficient_for_Maxwellian_electrons_m³_per_s": {"kT = 2 eV": 4.8e-16, "kT = 3 eV": 3.5e-15, "kT = 5 eV": 2.1e-14, "kT = 10 eV": 1e-13}, "agreement": "Its first level, at 8.93 eV, is 1% above ωB97M-V's vertical ionisation energy. Its peak is 10% above that on Hartree–Fock's levels, and its rate at kT = 3 eV is 14% above theirs."}, "in_ωB97M-V": {"dipole_moment_D": 0.41, "mean_polarisability_Å³": 11.0}, "atoms_in_ωB97X-D3(BJ)_Å": "In 0.000 0.000 0.000; C -0.179 -2.004 -0.738; H -1.146 -2.156 -1.220; H 0.611 -2.220 -1.458; H -0.102 -2.718 0.085; C -1.315 1.128 1.261; H -1.000 2.171 1.310; H -1.311 0.717 2.273; H -2.341 1.087 0.890; N 1.667 0.978 -0.584; H 2.394 0.577 -1.152; H 1.909 1.913 -0.299", "run_times": ["ωB97X-D3(BJ) relaxations of a neutral species, with its vibrations, and its single points in four functionals and with spin–orbit coupling, and its ions at that structure, its Hartree–Fock orbitals and its dipole in small fields, in PySCF (12 atoms): 891 s on 4 vCPUs (AMD EPYC).", "ωB97X-D3(BJ) single points of a neutral and its cation, with the neutral's Hartree–Fock orbitals and G0W0 levels, in PySCF (12 atoms): 24 s on 4 vCPUs (AMD EPYC)."]}